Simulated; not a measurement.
{"formula": "K2Pt(CN)4Cl2", "space_group": "P2_1/c", "property": "orbital make-up of the electronic states", "method": {"name": "r²SCAN, with Löwdin's projections of the states", "program": "our DFT code", "known_error": "In our tests on 61 crystals, our DFT code and VASP agreed within 0.05 eV on a centre and 1 point on a share nine times in ten, but another choice of orbitals often changes a share by 10 to 60% of itself, and typically moves a centre by 0.1 eV, or by 0.3 for an early metal's d and 0.7 for a metal's p."}, "notes": ["Our DFT code projects the states on free atoms' orbitals, made orthogonal by Löwdin's method, and our own script averages over energy, so counts and shares are approximate.", "A shell's centre is the mean energy of the middle 80% of its filled states, over all its element's atoms, and its marks are the means around their 10% and 90% points. Its count includes its share of the bonds, so a formally empty shell has one too.", "What a shell has below the lowest energy that is counted, as in the 2s bands of N, O and F, is left out, so its count can be short.", "Energies are from the valence-band top, and states are counted down to −12 eV, or −17 for K 3p. A shell may have gaps between its marks, so its centre is a mean and needn't be a level. Weight in a distant band can pull a mark far out, and the centre too.", "The shares of the highest filled and the lowest empty state are means over any states that are degenerate with them. Those within 0.3 eV can differ, since a flatter band nearby can outweigh that state.", "The rest of the states lies in shells that aren't named, such as most elements' outer s, or in no orbital, as between the atoms. Most metals' empty p shells aren't projected on, so their neighbours' counts and shares take in part of that weight.", "These states are calculated without spin–orbit coupling, which would split Pt 5d.", "The remaining notes are on the crystal's structure and ground state.", "In our tests on compounds of Rh, Ir, Pd, Pt or Au with oxygen or a halogen, the gap in r²SCAN was typically 30 to 50% narrower than HSE06's, which may itself be too wide."], "values": {"filled_shells": {"K 3p": {"electrons_per_atom": 6.0, "centre_eV": -10.92, "lower_mark_eV": -11.0, "upper_mark_eV": -10.9}, "Pt 5d": {"electrons_per_atom": 8.1, "centre_eV": -4.04, "lower_mark_eV": -7.6, "upper_mark_eV": -0.7}, "C 2p": {"electrons_per_atom": 2.6, "centre_eV": -2.87, "lower_mark_eV": -6.8, "upper_mark_eV": -1.1}, "N 2p": {"electrons_per_atom": 3.6, "centre_eV": -1.97, "lower_mark_eV": -3.6, "upper_mark_eV": -1.1}, "Cl 3p": {"electrons_per_atom": 5.4, "centre_eV": -1.16, "lower_mark_eV": -4.1, "upper_mark_eV": -0.2}}, "shares_within_0.3_eV_of_the_valence_band_top_percent": {"Cl 3p": 78, "Pt 5d": 17, "N 2p": 2, "C 2p": 1, "the rest": 1}, "shares_within_0.3_eV_of_the_conduction_band_bottom_percent": {"Cl 3p": 46, "Pt 5d": 34, "C 2p": 4, "N 2p": 1, "the rest": 15}, "shares_of_the_highest_filled_state_percent": {"Cl 3p": 78, "Pt 5d": 18, "N 2p": 3, "C 2p": 1}, "shares_of_the_lowest_empty_state_percent": {"Cl 3p": 44, "Pt 5d": 34, "C 2p": 3, "the rest": 19}}, "structure": {"cell": {"a": 7.131, "b": 8.98, "c": 8.534, "beta": 106.37}, "sites": [["K", "4e", 0.4838, 0.2271, 0.3742], ["Pt", "2a", 0, 0, 0], ["C", "4e", 0.1945, 0.5517, 0.7127], ["C", "4e", 0.2057, 0.5399, 0.3864], ["N", "4e", 0.315, 0.5787, 0.832], ["N", "4e", 0.3317, 0.5614, 0.3283], ["Cl", "4e", 0.1087, 0.2493, 0.037]], "relaxed_in": "r²SCAN", "starting_structure": "a measured one from the Crystallography Open Database"}, "ground_state": {"method": "r²SCAN", "program": "our DFT code", "energy_above_hull_meV_per_atom": 360, "magnetic_order": "none"}, "notes_on_the_results": {"notes": ["The highest energy at which K 3p holds most of the states is −10.85 eV, and the next band begins 2.65 eV above that."]}, "run_times": {"this_property": ["Our DFT code, r²SCAN single point with density of states (26 atoms, 36 k-points, 392-point k-mesh for the density of states): 52 s on 16 vCPUs (AMD EPYC)."]}}